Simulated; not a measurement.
{"series": "AlN with n Fe on cation sites, in a cell of 48 formula units, stress-free", "what_changes": "the number n", "about": "These values are gathered from the members' own records, and the series may have further members that aren't given here. A pair of members is compared in the methods that have both. The methods disagree on it if two put it in opposite orders, each by more than any stated margin, and it's otherwise too close to tell if one is within that margin. Signs are counted likewise. A percentage is null where the mean size is within the margin. Agreement between methods doesn't show that they're right.", "quantities": [{"quantity": "the rock salt phase's energy over the wurtzite phase's, in meV per formula unit"}, {"quantity": "the wurtzite phase's gap, in eV", "methods_and_checks": ["DFT, from structures that the learned potential PET-MAD proposed. Each semilocal functional has its own relaxations, and any other method is a single point on those of r²SCAN+rVV10. The gap counts a defect's level. The nearest checks against measurements follow. The HSE06 gap, against AlScN, AlBN, AlYN and ZnMgO films: 12% off on 13 values (mark 10%); the changes are 39% off; 7 of 8 go the right way. This missed our marks."], "agreement": {"margin": 0.03, "all methods": {"on_each_pair's_order": {"agree": 9, "disagree": 1}}, "r²SCAN against r²SCAN+rVV10": {"on_each_pair's_order": {"agree": 10, "disagree": 0}, "mean_difference": 0.006, "mean_absolute_difference_as_percent_of_the_mean_size": 0.3}, "HSE06 against r²SCAN+rVV10": {"on_each_pair's_order": {"agree": 10, "disagree": 0}, "mean_difference": 1.37, "mean_absolute_difference_as_percent_of_the_mean_size": 66.9}}}, {"quantity": "the barrier to uniform reversal by the layered hexagonal structure, in meV per formula unit"}, {"quantity": "the barrier on the lowest free path found, in meV per formula unit"}, {"quantity": "the polarisation that reverses by the layered hexagonal structure, in μC/cm²", "methods_and_checks": ["DFT, from structures that the learned potential PET-MAD proposed. Each semilocal functional has its own relaxations, and any other method is a single point on those of r²SCAN+rVV10. The nearest checks against measurements follow, for r²SCAN+rVV10. The polarisation, against the remanent one of AlScN, AlBN, AlYN, AlGdN, GaScN and ZnMgO films: 7% off on 15 values (mark 10%); the changes are 37% off; 6 of 6 go the right way. This met our marks."], "agreement": {"margin": 0.3, "all methods": {"on_each_pair's_order": {"agree": 9, "disagree": 0, "too_close_to_tell": 1}}, "r²SCAN against r²SCAN+rVV10": {"on_each_pair's_order": {"agree": 9, "disagree": 0, "too_close_to_tell": 1}, "mean_difference": -0.26, "mean_absolute_difference_as_percent_of_the_mean_size": 0.2}}}]}